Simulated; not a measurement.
{"formula": "CuV6O15", "space_group": "P-1", "property": "surface energy and work function", "of": {"face": "(0 1 0)", "terminations": ["half a plane of O, with Cu at 0.24 Å beneath it as cut", "half a plane of O, with Cu at 0.24 Å beneath it as cut"]}, "method": {"name": "r²SCAN on a slab", "program": "dft", "known_error": "In our r²SCAN tests on four faces of Fe and Ni, work functions were 0.25 to 1.0 eV too low, and Fe's mean surface energy matched measurement; other magnets' are untested."}, "notes": ["The slab was started in the crystal's magnetic order, and no other was tried at the face.", "The surface stress is rough: in our test on one face of a metal, it went from 0.8 to 1.9 N/m with the mesh and the thickness.", "The cut leaves half of one plane on each side, and a face that ends in a whole plane can have very different values.", "The cut breaks 5.5 Cu–O (1.85 to 2.10 Å) and 2.8 V–O (1.78 Å) bonds per nm², for the two new faces together.", "The slab's two sides end in the same planes, but their atoms may lie differently, so its energy and stress are their means, and any pair of numbers has one for each.", "The slab's atoms weren't shaken in DFT, so any distortion that orders the orbitals at the face may have been missed. In our tests with a U on six faces whose ions have a choice of orbitals, shaking lowered two surface energies, by 12 and 23%.", "The slab is bare and stoichiometric. A learned potential (PET-OMat) chose its cut and starting positions, from which r²SCAN relaxed it, with its middle held. A reconstruction may have been missed, and no other thickness was tried.", "The remaining notes are on the crystal's structure and ground state.", "r²SCAN binds monovalent Cu in oxides too weakly against divalent Cu and the metal, by about 0.1 eV for each Cu atom in our test against measurement. So it makes Cu₂O unstable against CuO and Cu, though the real one is stable.", "Without a U, r²SCAN can turn an insulating oxide or halide with moments into a metal.", "r²SCAN can give a metal moments that are too large, or that the real one lacks, and can choose the wrong order."], "caution": "Some of these results are doubtful; see the notes after them.", "values": {"mean_surface_energy_J_per_m2": 0.45, "work_function_eV": [6.44, 6.35], "mean_tensile_surface_stress_averaged_over_directions_N_per_m": -0.1, "outer_atoms_move_out_from_slab_middle_A": [{"O": 0.31}, {"O": 0.29}]}, "structure": {"cell": {"a": 7.193, "b": 7.718, "c": 10.051, "alpha": 105.76, "beta": 90.57, "gamma": 103.09}, "sites": [["Cu", "2i", 0.192, 0.033, 0.369], ["V", "2i", 0.0599, 0.2234, 0.1219], ["V", "2i", 0.138, 0.5853, 0.4079], ["V", "2i", 0.1687, 0.665, 0.0912], ["V", "2i", 0.3298, 0.324, 0.9005], ["V", "2i", 0.3566, 0.433, 0.5947], ["V", "2i", 0.4437, 0.7759, 0.8786], ["O", "1a", 0, 0, 0], ["O", "1d", 0.5, 0, 0], ["O", "2i", 0.0698, 0.1881, 0.2734], ["O", "2i", 0.0953, 0.3783, 0.9521], ["O", "2i", 0.1244, 0.5058, 0.5816], ["O", "2i", 0.1323, 0.5227, 0.2229], ["O", "2i", 0.1685, 0.8061, 0.4508], ["O", "2i", 0.1815, 0.7336, 0.9133], ["O", "2i", 0.2137, 0.8677, 0.2011], ["O", "2i", 0.2735, 0.1281, 0.7923], ["O", "2i", 0.283, 0.2109, 0.5373], ["O", "2i", 0.3165, 0.2645, 0.0804], ["O", "2i", 0.3709, 0.4801, 0.779], ["O", "2i", 0.3787, 0.5287, 0.4308], ["O", "2i", 0.4093, 0.6304, 0.0527], ["O", "2i", 0.4617, 0.8031, 0.7273]], "relaxed_in": "r²SCAN", "starting_structure": "a calculated one from the Alexandria database", "slab": {"atoms": 88, "thickness_A": 14.4, "surface_cell": {"a": 7.19, "b": 10.05, "gamma": 89.4}}}, "ground_state": {"method": "r²SCAN", "program": "dft", "energy_above_hull_meV_per_atom": 6, "magnetic_order": "ferrimagnetic", "kind_of_order_is_decided_in_this_method": false}, "notes_on_the_results": {"notes": ["Relaxing moves Cu atoms by up to 1.5 Å, so the values are of a face that has rearranged, and may no longer end as it was cut.", "In r²SCAN+U (U = 1 eV on V) the crystal has a gap of 0.22 eV. Here it's relaxed and cut without the U, which our slabs keep only for closed shells, or for magnets with a clear gap. The slab's d or f electrons may still have settled in other orbitals than the crystal's, which isn't checked directly.", "Another cut of this face gives 0.51 J/m², as the mean of its two sides.", "The remaining notes are on the crystal's structure and ground state.", "The crystal's relaxation began in space group P1 with 44 atoms in the primitive cell, and ended within 0.03 Å of the higher symmetry of space group P-1.", "The magnetic order is undecided, since the lowest states are too close to rank with confidence.", "The ground state's Fermi level lies about 0.5 eV above a gap of about 0.7 eV, with 6 electrons between them for every 44 atoms."]}, "run_times": {"this_property": ["The learned potential PET-OMat, first guess at the structure, which DFT may not use (44 atoms): 27 s on 4 vCPUs (AMD EPYC).", "The learned potential PET-OMat, screening and relaxations of candidate slabs, 4 runs: from 2.9 min (at most 96 atoms, 1 face) to 11 min (at most 164 atoms, 5 faces) on 16 vCPUs (AMD EPYC), summing to 29 min.", "r²SCAN relaxation in a fixed cell (132 atoms, 18 k-points, spin-polarised, cell with vacuum, 9 steps): 15 min on 32 vCPUs (AMD EPYC).", "r²SCAN relaxation in a fixed cell, 4 runs (88 atoms, spin-polarised, cell with vacuum): from 13 min (24 k-points, 8 steps) to 24 min (30 k-points, 16 steps) on 16 vCPUs (AMD EPYC), summing to 63 min.", "r²SCAN single point (132 atoms, 32 k-points, spin-polarised, cell with vacuum): 9.4 min on 32 vCPUs (AMD EPYC).", "r²SCAN single point, 7 runs (spin-polarised): from 7.7 min (44 atoms, 392 k-points) to 17 min (88 atoms, 48 k-points, cell with vacuum) on 16 vCPUs, summing to 78 min.", "Together these used 58 vCPU-hours.", "These runs were for 5 cuts of its faces together."]}}